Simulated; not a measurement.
{"formula": "ErScO2Se", "space_group": "P2_1/m", "property": "Bader charges", "method": {"name": "r²SCAN, with Bader's analysis of the density", "program": "our DFT code", "known_error": "In our tests on ten compounds of lanthanides with 4f in the core, our DFT code's charge on the lanthanide was 0.03 to 0.08 e higher than VASP's, and no other element's differed by more."}, "notes": ["A Bader charge is not an oxidation state: in a salt it's usually smaller, and in an alloy it also counts how the atoms share the space.", "Our own script averages the atoms' charges, and gives any maximum of the density on a bond between two like atoms of a non-metal or metalloid to those atoms.", "The remaining notes are on the crystal's structure and ground state.", "Er is calculated as trivalent, with its 4f electrons held in the core, so their moment and levels are left out. Its PAW file is pslibrary's, regenerated with an added f projector that was set by agreement with VASP.", "The gap in r²SCAN is usually too narrow, but the 4f levels that are left out, above all Pr's and Tb's, can really lie inside a wide gap, and make the real one narrower still."], "values": {"mean_charges_e": {"Er": 2.1, "Sc": 2.03, "O": -1.38, "Se": -1.38}, "mean_basin_volumes_Å3": {"Er": 13.6, "Sc": 9.7, "O": 12.9, "Se": 34.8}}, "structure": {"cell": {"a": 6.303, "b": 3.901, "c": 7.258, "beta": 109.87}, "sites": [["Er", "2e", 0.1857, 0.25, 0.4317], ["Sc", "2e", 0.1595, 0.25, 0.9243], ["O", "2e", 0.9729, 0.25, 0.1074], ["O", "2e", 0.9841, 0.25, 0.6307], ["Se", "2e", 0.5355, 0.25, 0.2559]], "relaxed_in": "r²SCAN", "starting_structure": "a calculated one from the Alexandria database"}, "ground_state": {"method": "r²SCAN", "program": "our DFT code", "energy_above_hull_meV_per_atom": 0, "magnetic_order_without_4f_moments": "none"}, "run_times": {"this_property": ["Our DFT code, r²SCAN single point with Bader charges (10 atoms, 210 k-points): 23 s on 4 vCPUs (Intel Xeon)."]}}